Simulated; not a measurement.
{"formula": "Li2CeMoO4", "space_group": "I-4m2", "property": "band gap", "method": {"name": "HSE06, without phonons or spin–orbit coupling", "program": "dft", "known_error": "In our one test on a magnet of a 4d or 5d metal HSE06's gap was about 2 eV wider than the measured one, and in 44 magnetic insulators of 3d metals it missed by 0.7 eV on average."}, "notes": ["Whether the gap is direct is judged in the zone of the magnetic cell, which is twice as large as the crystal's primitive cell and folds its bands.", "An atomic sphere holds only a third to three quarters of a 4d or 5d ion's spin.", "The remaining notes are on the crystal's structure and ground state.", "The gap in r²SCAN+U may be too narrow, but a U on Mo or W can also open a gap in a crystal that is really a metal.", "r²SCAN+U can choose the wrong magnetic order, or give one to a crystal that really has none."], "caution": "Some of these results are doubtful; see the notes after them.", "values": {"band_gap_eV": 2.34, "gap_type": "indirect, but nearly direct", "least_direct_gap_eV": 2.36, "sizes_of_the_largest_moments_within_atomic_spheres_μB": {"Mo": 1.68, "Ce": 0.91}}, "structure": {"cell": {"a": 4.444, "c": 10.054}, "sites": [["Li", "2a", 0, 0, 0], ["Li", "2c", 0, 0.5, 0.25], ["Ce", "2b", 0, 0, 0.5], ["Mo", "2d", 0, 0.5, 0.75], ["O", "4e", 0, 0, 0.2514], ["O", "4f", 0, 0.5, 0.5382]], "relaxed_in": "r²SCAN+U (U = 1 eV on Ce and 2.7 eV on Mo)", "starting_structure": "a calculated one from the Alexandria database"}, "ground_state": {"method": "r²SCAN+U", "program": "dft", "energy_above_hull_meV_per_atom": 140, "band_gap_eV": 1.05, "magnetic_order": "antiferromagnetic"}, "notes_on_the_results": {"notes": ["HSE06's result is from a start with the d or f orbitals filled another way.", "From the usual start a spin shrank or turned over, and the run ended within 1 meV per atom of it, with no atom moved.", "HSE06 can hold up moments and open a false gap in a compound of a 4d or 5d metal that is really a metal, as many ruthenates and molybdates are.", "The remaining notes are on the crystal's structure and ground state.", "One compound that might be among its lowest competing phases, LiCe₉Mo₁₆O₃₅ (space group C2/m, with 61 atoms in its primitive cell), went uncalculated, so the energy above the hull may be too low.", "The lowest calculated mixture of competing phases rests on the fitted energy of Mo, with which that metal's compounds are usually off by 0.1 eV for each of its atoms, and seldom by over 0.3. Alloys and other metal-rich compounds of Mo are left out in r²SCAN+U, and one of them might lower the mixture."]}, "run_times": {"this_property": ["HSE06 single point with band energies, 2 runs (16 atoms, 32 k-points, bands at 5 k-points, spin-polarised): 3.8 to 34 min each on 16 vCPUs (Intel Xeon).", "PBEsol+U single point, 2 runs (16 atoms, 20 k-points, spin-polarised): 19 to 58 s each on 4 vCPUs (Intel Xeon).", "PBEsol+U search for the lowest filling of the orbitals (16 atoms, 20 k-points, spin-polarised, light settings): 55 s on 4 vCPUs (Intel Xeon).", "Together these used 10 vCPU-hours."]}}